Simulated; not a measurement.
{"formula": "Cs3CeBi2Se6", "space_group": "C2/m", "property": "band gap", "method": {"name": "HSE06, without phonons or spin–orbit coupling", "program": "dft", "known_error": "We have no test on such magnets, and in our tests on 44 magnetic insulators of 3d metals HSE06 missed the measured gap by 0.7 eV on average."}, "notes": ["Spin–orbit coupling, which is left out, may narrow this gap.", "In our tests on 266 insulators with bismuth, it took 0.45 eV off the gap in the median, and up to 1.7.", "HSE06 with spin–orbit coupling isn't set up here for magnets.", "Coordinates of k are in the reciprocal axes of the conventional cell.", "The remaining notes are on the crystal's structure and ground state.", "r²SCAN leaves the 4f electron of trivalent Ce at the Fermi level, which can make an insulator a metal. A partly filled 4f shell has several states in r²SCAN, and a calculation can end in one that is up to 0.1 eV per atom above the lowest.", "The ground state's two gaps alone don't show whether spin–orbit coupling has inverted the bands.", "r²SCAN+rVV10 can choose the wrong magnetic order, or give one to a crystal that really has none."], "caution": "The crystal's structure or ground state is in some doubt; see the notes after the results.", "structure": {"cell": {"a": 7.523, "b": 13.037, "c": 8.696, "beta": 106.74}, "sites": [["Cs", "2a", 0, 0, 0], ["Cs", "4g", 0, 0.3334, 0], ["Ce", "2d", 0, 0.5, 0.5], ["Bi", "4h", 0, 0.1668, 0.5], ["Se", "4i", 0.2283, 0, 0.6926], ["Se", "8j", 0.2325, 0.3318, 0.6934]], "relaxed_in": "r²SCAN+rVV10", "starting_structure": "a calculated one from the Alexandria database"}, "values": {"band_gap_eV": 2.58, "gap_type": "direct", "valence_top_at": "zone-boundary point k = (0, 0, 0.5)", "conduction_bottom_at": "zone-boundary point k = (0, 0, 0.5)", "least_direct_gap_eV": 2.58, "band_gap_with_spin_orbit_eV": null}, "ground_state": {"method": "r²SCAN+rVV10", "program": "dft", "energy_above_hull_meV_per_atom": 0, "band_gap_eV": 0.91, "band_gap_with_spin_orbit_eV": 0.35, "magnetic_order": "ferromagnetic", "kind_of_order_is_decided_in_this_method": false}, "notes_on_the_results": {"notes": ["Both edges belong to the majority spin.", "The valence bands are as high at Γ, to within 0.01 eV.", "The remaining notes are on the crystal's structure and ground state.", "The magnetic order is undecided, since the lowest states are too close to rank with confidence.", "The magnetic order is in doubt, since the runs that ranked the orders may have filled the orbitals differently."]}, "run_times": {"this_property": ["HSE06 single point with band energies (12 atoms, 3×3×3 k-mesh, bands at 6 k-points, spin-polarised): 10 min on 16 vCPUs (Intel Xeon)."]}}